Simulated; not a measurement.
{"formula": "RbLiPaS3", "space_group": "P2_1/m", "property": "magnetic ground state among collinear orders", "method": {"name": "r²SCAN+rVV10", "program": "dft", "known_error": "On compounds of Ce, Yb and the actinides in our tests, it told rightly whether a magnet has a net moment or is an antiferromagnet in 29 of 41, and gave moments to 30 of 43 that have no magnetic order. Its competing phases and elements may have used any of our builds. Put on one zero, their energies agreed within 0.13 meV per atom in nine of ten, but about one magnetic run in fifty ended in another state."}, "notes": ["The moments are spins alone, and a site's is that within a sphere whose radius is about 0.4 of its atom's shortest bond.", "The values with spin–orbit coupling rest on a further run, with no atom moved and the spins started along c. All the others leave it out.", "Few compounds of Pa have been made, so a missing competing phase is likelier than usual.", "A partly filled 5f shell has several states in r²SCAN, and a calculation can end in one that is up to 0.1 eV per atom above the lowest, with another gap and another ranking of the magnetic orders.", "The moments on protactinium are the spins alone, without the orbital moment, which opposes the spin and is usually as large or larger. The real moments on protactinium, and their order, may be quite different, or they may vanish.", "The fillings of the 5f orbitals in these states weren't compared, so some of the difference between them may not be a coupling of the spins.", "r²SCAN puts the filled 5f levels of protactinium too high and the empty ones too low, so the real gap may be much wider than r²SCAN's.", "With spin–orbit coupling a gap in r²SCAN+rVV10 is usually too narrow, so it needn't be nearer the real one than the gap without."], "caution": "Some of these results are doubtful; see the notes after them.", "structure": {"cell": {"a": 8.883, "b": 4.14, "c": 9.216, "beta": 106.48}, "sites": [["Rb", "2e", 0.2067, 0.25, 0.2555], ["Li", "2e", 0.078, 0.25, 0.5934], ["Pa", "2e", 0.6807, 0.25, 0.1574], ["S", "2e", 0.1277, 0.25, 0.8676], ["S", "2e", 0.5327, 0.25, 0.8446], ["S", "2e", 0.8034, 0.25, 0.4546]], "relaxed_in": "r²SCAN+rVV10", "starting_structure": "a calculated one from the Alexandria database"}, "values": {"magnetic_order": "antiferromagnetic", "kind_of_order_is_decided_in_this_method": true, "net_moment_μB_per_formula_unit": 0.0, "site_moments_μB": {"Pa": [0.89, -0.89]}, "with_spin_orbit": {"sizes_of_spin_moments_μB": {"Pa": 0.81}}, "without_it_on_the_same_k_points": {"sizes_of_spin_moments_μB": {"Pa": 0.89}}, "list_of_orders": [{"order": "the ground state's order (spins opposed in all of the Pa–Pa pairs at 4.14 Å, half at 4.20 Å, half at 7.36 Å and half at 7.48 Å)", "energy_meV_per_magnetic_atom": -106}, {"order": "parallel spins", "energy_meV_per_magnetic_atom": 0}, {"order": "spins opposed in none of the Pa–Pa pairs at 4.14 Å, none at 4.20 Å, all at 7.36 Å and none at 7.48 Å", "energy_meV_per_magnetic_atom": 0.2}, {"order": "spins opposed in none of the Pa–Pa pairs at 4.14 Å, none at 4.20 Å, none at 7.36 Å and all at 7.48 Å", "energy_meV_per_magnetic_atom": 0.2}]}, "ground_state": {"method": "r²SCAN+rVV10", "program": "dft", "energy_above_hull_meV_per_atom": 30}, "notes_on_the_results": {"notes": ["By their coarse meshes of k-points, the list's energies can be several meV off.", "The crystal lies 30 meV per atom above another structure of this formula, one from OQMD in space group Cmcm.", "Spins are opposed in all of the Pa–Pa pairs at 4.14 Å and in half at 4.21 Å. The spins form alternating (012) layers, 3.0 Å apart.", "This is the lowest state found from ten collinear starts. The list's distances and energies, per Pa, are from rougher runs with fewer k-points, on the structure to which parallel spins first relaxed. With the two compared states relaxed and with the full k-points, this state lies 86 meV per Pa below parallel spins. The list leaves out further states, from +0.4 up."]}}